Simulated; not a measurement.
{"formula": "Fe3B", "space_group": "I-4", "property": "orbital make-up of the electronic states", "method": {"name": "r²SCAN, with Löwdin's projections of the states", "program": "our DFT code", "known_error": "In our tests on 61 crystals, our DFT code and VASP agreed within 0.05 eV on a centre and 1 point on a share nine times in ten, but another choice of orbitals often changes a share by 10 to 60% of itself, and typically moves a centre by 0.1 eV, or by 0.3 for an early metal's d and 0.7 for a metal's p."}, "notes": ["Our DFT code projects the states on free atoms' orbitals, made orthogonal by Löwdin's method, and our own script averages over energy, so counts and shares are approximate.", "A shell's centre is the mean energy of the middle 80% of its filled states, over all its element's atoms, and its marks are the means around their 10% and 90% points. Its count includes its share of the bonds, so a formally empty shell has one too.", "Energies are from the Fermi level, and states are counted down to −12 eV, or −17 for B 2p. A shell may have gaps between its marks, so its centre is a mean and needn't be a level. Weight in a distant band can pull a mark far out, and the centre too.", "Densities of states are of both spins, and are converged to about 5%, except beside narrow peaks and in dips. Those at the Fermi level are averaged over about 0.1 eV, so beside a steep edge they take in its tail.", "The rest of the states lies in shells that aren't named, such as most elements' outer s, or in no orbital, as between the atoms. Most metals' empty p shells aren't projected on, so their neighbours' counts and shares take in part of that weight.", "The remaining notes are on the crystal's structure and ground state.", "A real form can lie above another if it is made at high pressure or temperature. DFT can also misrank two forms, as r²SCAN puts rutile above anatase, and hcp Co above bcc.", "r²SCAN puts the magnetic metals Cr, Fe and Co too low in energy beside many of their compounds, so one that has been made can seem unstable, most of all where that element is among its competing phases.", "r²SCAN can give a metal moments that are too large, or that the real one lacks, and can choose the wrong order."], "caution": "The crystal's structure or ground state is in some doubt; see the notes after the results.", "structure": {"cell": {"a": 8.605, "c": 4.268}, "sites": [["Fe", "8g", 0.0212, 0.1387, 0.2357], ["Fe", "8g", 0.0861, 0.6039, 1.0018], ["Fe", "8g", 0.1829, 0.7151, 0.511], ["B", "8g", 0.0346, 0.2069, 0.7329]], "relaxed_in": "r²SCAN", "starting_structure": "a calculated one from the Materials Project"}, "values": {"filled_shells": {"Fe 3d": {"electrons_per_atom": 6.7, "centre_eV": -2.86, "lower_mark_eV": -5.2, "upper_mark_eV": -1.0}, "B 2p": {"electrons_per_atom": 2.9, "centre_eV": -4.41, "lower_mark_eV": -6.7, "upper_mark_eV": -1.6}}, "states_at_the_fermi_level_per_eV_per_atom": 0.5, "mean_states_per_eV_per_atom_in_ranges_from_the_fermi_level": {"−1.5 to 0 eV": 0.7, "−0.3 to 0 eV": 0.52, "0 to 0.3 eV": 0.51, "0 to 1.5 eV": 0.65}, "shares_at_the_fermi_level_percent": {"Fe 3d": 81, "B 2p": 9, "the rest": 10}, "states_at_the_fermi_level_per_eV_per_atom_of_its_element": {"Fe 3d": 0.54, "B 2p": 0.19}}, "ground_state": {"method": "r²SCAN", "program": "our DFT code", "energy_above_hull_meV_per_atom": 38, "magnetic_order": "ferromagnetic"}, "notes_on_the_results": {"notes": ["Within 1.5 eV of the Fermi level the density of states, per eV and atom and averaged over about 0.1 eV, is highest (1.48) at the lower end of that range. Within 1.5 eV of the Fermi level it is lowest (0.48) at −0.10 eV.", "The remaining notes are on the crystal's structure and ground state.", "Another structure of this formula, one from the Materials Project in space group Pnma, lies 16 meV per atom below the crystal."]}, "run_times": {"this_property": ["Our DFT code, r²SCAN single point with density of states (16 atoms, 9×9×9 k-mesh, 17×17×17 k-mesh for the density of states, spin-polarised): 5.6 min on 16 vCPUs (AMD EPYC)."]}}